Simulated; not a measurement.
{"formula": "C8H24MnN2Se10Sn4", "space_group": "I-4", "property": "electric field gradients and quadrupole couplings", "method": {"name": "r²SCAN+rVV10", "program": "dft", "known_error": "In our tests on 74 crystals, none a known magnet or with a U, 83 quadrupole couplings lay typically 10% from the measured ones, but small ones can be far off, and in four salts with nearly degenerate d orbitals Fe's Mössbauer splittings were mostly 1.6 to 3 times too large."}, "notes": ["The gradients are for atoms at rest. Vzz is the tensor's principal value of largest size. A coupling is the size of eQVzz/h, for the isotope's tabulated quadrupole moment Q (Stone, IAEA, INDC(NDS)-0833, 2021). A site's number counts its element's sites in the structure's order.", "Spin–orbit coupling is left out, which can move the gradients at and beside Sn. In our tests it moved some heavy elements' by next to nothing, and Bi's in Bi₂Se₃ by over half.", "The gradients are those of the magnetic state, whose order, uneven filling of the orbitals or slight distortion can give a site a gradient or an asymmetry that the structure's symmetry forbids. Where it makes a site's atoms differ, the largest is given. An NQR line leaves out the hyperfine field of that order, which would split it.", "Our tests had no ²H, and no ¹⁴N in a molecule. Where water or a CH₃, NH₃ or NH₄ group turns, a measured coupling is an average, and can be far smaller.", "The remaining notes are on the crystal's structure and ground state.", "Without a U, the gap in r²SCAN+rVV10 of a compound with moments on an open d shell can be several times too narrow.", "r²SCAN+rVV10 can choose the wrong magnetic order, or give one to a crystal that really has none."], "values": {"sites": {"N1": {"Vzz_1e21_V_per_m2": -0.042, "asymmetry": 0.0, "isotope": "14N", "quadrupole_coupling_size_MHz": 0.021, "highest_NQR_line_MHz": 0.016}, "N2": {"Vzz_1e21_V_per_m2": 0.044, "asymmetry": 0.0, "isotope": "14N", "quadrupole_coupling_size_MHz": 0.022, "highest_NQR_line_MHz": 0.016}, "H1": {"Vzz_1e21_V_per_m2": 2.72, "asymmetry": 0.11, "isotope": "2H", "quadrupole_coupling_size_MHz": 0.188, "highest_NQR_line_MHz": 0.146}, "H2": {"Vzz_1e21_V_per_m2": 2.63, "asymmetry": 0.1, "isotope": "2H", "quadrupole_coupling_size_MHz": 0.181, "highest_NQR_line_MHz": 0.141}, "H3": {"Vzz_1e21_V_per_m2": 2.67, "asymmetry": 0.09, "isotope": "2H", "quadrupole_coupling_size_MHz": 0.185, "highest_NQR_line_MHz": 0.143}, "H4": {"Vzz_1e21_V_per_m2": 2.66, "asymmetry": 0.1, "isotope": "2H", "quadrupole_coupling_size_MHz": 0.184, "highest_NQR_line_MHz": 0.143}, "H5": {"Vzz_1e21_V_per_m2": 2.66, "asymmetry": 0.09, "isotope": "2H", "quadrupole_coupling_size_MHz": 0.184, "highest_NQR_line_MHz": 0.142}, "H6": {"Vzz_1e21_V_per_m2": 2.69, "asymmetry": 0.1, "isotope": "2H", "quadrupole_coupling_size_MHz": 0.186, "highest_NQR_line_MHz": 0.144}, "Mn": {"Vzz_1e21_V_per_m2": 3.72, "asymmetry": 0.0, "Vzz_axis": "along c", "isotope": "55Mn", "quadrupole_coupling_size_MHz": 29.7, "highest_NQR_line_MHz": 8.9}, "Sn": {"Vzz_1e21_V_per_m2": -7.24, "asymmetry": 0.31}, "C1": {"Vzz_1e21_V_per_m2": 4.12, "asymmetry": 0.05}, "C2": {"Vzz_1e21_V_per_m2": 4.15, "asymmetry": 0.03}, "Se1": {"Vzz_1e21_V_per_m2": -38.5, "asymmetry": 0.31}, "Se2": {"Vzz_1e21_V_per_m2": -36.7, "asymmetry": 0.29}, "Se3": {"Vzz_1e21_V_per_m2": 36.4, "asymmetry": 0.29}}}, "structure": {"cell": {"a": 9.835, "c": 15.335}, "sites": [["N", "2a", 0, 0, 0], ["N", "2c", 0, 0.5, 0.25], ["H", "8g", 0.0284, 0.149, 0.0961], ["H", "8g", 0.0512, 0.3611, 0.1517], ["H", "8g", 0.0585, 0.7046, 0.2355], ["H", "8g", 0.0699, 0.1353, 0.9028], ["H", "8g", 0.0908, 0.3752, 0.3453], ["H", "8g", 0.095, 0.8087, 0.0143], ["Mn", "2b", 0, 0, 0.5], ["Sn", "8g", 0.0829, 0.3117, 0.6567], ["C", "8g", 0.0361, 0.6182, 0.1934], ["C", "8g", 0.0549, 0.8887, 0.0562], ["Se", "4f", 0, 0.5, 0.5547], ["Se", "8g", 0.1101, 0.7832, 0.7485], ["Se", "8g", 0.1293, 0.8069, 0.4292]], "relaxed_in": "r²SCAN+rVV10", "starting_structure": "a measured one from the Crystallography Open Database"}, "ground_state": {"method": "r²SCAN+rVV10", "program": "dft", "energy_above_hull_meV_per_atom": 66, "magnetic_order": "antiferromagnetic"}, "notes_on_the_results": {"notes": ["By Löwdin's projections, Mn's d orbitals hold 5.34 electrons, and dxy + dx²−y² − (dxz + dyz)/2 − dz² is +0.03, with z along the axis of Vzz. These counts move charge from anions to cations, so they compare only between sites with like neighbours, and to about 0.03 electron. A positive imbalance makes Vzz more positive, but uneven p orbitals, which aren't counted, often outweigh it.", "The remaining notes are on the crystal's structure and ground state.", "The spins lie 9.8 Å or more apart and hardly couple, so they would be paramagnetic at all but the lowest temperatures."]}, "run_times": {"this_property": ["r²SCAN+rVV10 single point with electric field gradients (98 atoms, 32 k-points, spin-polarised): 3.7 min on 16 vCPUs (AMD EPYC).", "r²SCAN+rVV10 single point (98 atoms, 32 k-points, spin-polarised): 5.7 min on 16 vCPUs (AMD EPYC).", "Together these used 2.5 vCPU-hours."]}}